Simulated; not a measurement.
{"step": "BH2F* → BHF* + H*", "face": "W(110)", "about": "Part of a network of reactions for the thermal atomic layer deposition of W on itself. The slab was cut from the crystal at rev-vdW-DF2's lattice (a = 3.172 Å), and is 6.7 Å thick, with its lowest 50% of atoms held. In rev-vdW-DF2's tests of this slab with Cl, CO and an adatom, a finer k-mesh than the energies' moved an energy of adsorption by up to 0.04 eV (2.1%), a wider cell (where the site was the same) by 0.010 eV (0.5%), and more held layers by 0.02 eV (0.8%), where the percentages are of those energies' mean size.", "method": "Plane-wave PAW DFT in our DFT code. rev-vdW-DF2 made the structures and vibrations, from starts that learned potentials proposed, and r²SCAN+rVV10, optB88-vdW and RPBE are single points on those structures. optB88-vdW is close kin to rev-vdW-DF2, so their agreement shows little, and RPBE has no dispersion, so it binds large fragments too weakly. A star marks what is adsorbed. Each fragment is alone in its cell on a clean face, where a film that grows is crowded and rough. Energies are electronic, with no zero-point energy unless they say so. The slab is W64, with its lowest 32 atoms held, in a cell of 1.14 nm² by 22.5 Å, with a dipole correction. Its k-mesh is 3×3 for structures and 3×3 for energies, which are extrapolated from a Gaussian smearing of 0.2 eV. Each energy had a search for lower electronic states. rev-vdW-DF2's also tested for a magnet, and the other methods have spin only where it found one. Wavenumbers are with the slab held still, so by the reduced mass the stretch of a bond to one of its atoms is too low, by up to about half where that atom is much the lighter. Reactants and products are each at their lowest found, and apart, from runs that aren't among those timed here. Free molecules and solids were relaxed in rev-vdW-DF2 too, in cells and meshes of their own, and each method has one cutoff for them and the slab. Atoms count as bonded within 1.22 times the sum of their covalent radii plus 0.1 Å, and hollows of different stacking aren't told apart.", "search": "The learned potential PET-MAD began 18 scans and 40 guesses with the bonds half made, and refined the lowest, which it also tried at 24 other places. Another learned potential climbed from 32 copies of the lowest tops. DFT tried 2 of the lowest paths, and a lower one may exist. Moves between sites and conformers are taken to be faster than the step. One calculator jumped between all these structures, which is the likely cause of any warning on its trajectory's energy.", "known_errors": ["Against 15 barriers of small molecules on Ru, Rh, Ir and NiAl, derived from measurements (three are those of functionals that match molecular beams, one of them RPBE), the mean absolute error was 0.41 eV (46% of the mean size) in rev-vdW-DF2, 0.50 (55%) in r²SCAN+rVV10, 0.35 (39%) in optB88-vdW and 0.16 (18%) in RPBE. On average rev-vdW-DF2 put the 7 from the gas 0.56 eV (77%) too low, the 5 splittings on the surface 0.29 eV (31%) too low and the 3 recombinations 0.28 eV (22%) too high. In rev-vdW-DF2, 29 differences between them of over 0.2 eV (0.87 on average) were 58% off, and 86% had the right sign. So rev-vdW-DF2 missed our pass mark (0.2 eV and 25%, with differences under 50% off and 85% right in sign). RPBE met it. Trends between faces are barely tested. No measured case had a halogen, a precursor or a large ligand, or was on Mo or a silicide.", "A random 162 steps were searched again on PET-MAD alone, about three times as hard and from another seed. In rev-vdW-DF2 its top was over 0.1 eV lower (about 14% of a typical barrier) in 24, and that much higher in 11. Only 10 of the lower ones were converged saddles that lead to the products, and those were at most 0.5 eV lower.", "As a test of the program alone, VASP made r²SCAN+rVV10 single points on the same structures for 1099 steps of smaller fragments without spin. Its barriers differed from our DFT code's by a mean 0.004 eV (0.6% of their mean size), and by at most 0.03."], "outcome": "The top is a saddle that was converged on DFT's forces, with a negative curvature along its mode. DFT relaxations from its two sides gave the structures before and after it. Those could stop at 0.05 eV/Å, so either may be a shelf and no true minimum.", "top_above_the_reactants_eV": {"rev-vdW-DF2": 0.05, "r²SCAN+rVV10": 0.01, "optB88-vdW": 0.09, "RPBE": 0.01, "range": "0.08 eV, of values near zero (0.08 eV without RPBE)"}, "top_above_the_free_molecule_eV": {"rev-vdW-DF2": -2.15, "r²SCAN+rVV10": -2.52, "optB88-vdW": -1.97, "RPBE": -1.69, "range": "0.83 eV, 40% of their mean size (0.55 eV without RPBE)", "signs": "agree"}, "reaction_energy_eV": {"rev-vdW-DF2": -0.38, "r²SCAN+rVV10": -0.49, "optB88-vdW": -0.33, "RPBE": -0.43, "range": "0.16 eV, 39% of their mean size (0.16 eV without RPBE)", "signs": "agree"}, "rates": {"about": "By transition-state theory, at kT/h over the highest in free energy of the top and the two sides, with no tunnelling, diffusion or count of equivalent paths. Where two fragments meet, a constant is per site, and is to be multiplied by both coverages. The adsorbate's atoms vibrate harmonically on a rigid slab, with imaginary modes and those under 50 cm⁻¹ raised to that, which understates the entropy of what is loosely bound.", "°C": [200, 300, 400], "forward": {"rev-vdW-DF2_zero_point_change_to_the_top_eV": -0.09, "rev-vdW-DF2_prefactor_over_the_top_at_300_°C_per_s": "6.3e+12", "log10_rate_constant_per_s": {"rev-vdW-DF2": [13.0, 13.1, 13.1], "r²SCAN+rVV10": [13.0, 13.1, 13.1], "optB88-vdW": [12.7, 12.8, 12.9], "RPBE": [13.0, 13.1, 13.1], "range": [0.3, 0.3, 0.2], "range_without_RPBE": [0.3, 0.3, 0.2]}}, "backward": {"rev-vdW-DF2_zero_point_change_to_the_top_eV": -0.02, "rev-vdW-DF2_prefactor_over_the_top_at_300_°C_per_s": "2.8e+12", "log10_rate_constant_per_s": {"rev-vdW-DF2": [7.9, 8.8, 9.4], "r²SCAN+rVV10": [6.8, 7.8, 8.6], "optB88-vdW": [8.1, 8.9, 9.4], "RPBE": [7.4, 8.4, 9.0], "range": [1.3, 1.1, 0.8], "range_without_RPBE": [1.3, 1.1, 0.8]}}, "from_the_gas": {"about": "Of an ideal gas that is trapped at every collision, and then either leaves or takes this step, on 15 sites a nm².", "collisions_per_site_and_s_at_10_Pa": [14000.0, 13000.0, 12000.0], "log10_chance_per_collision": {"rev-vdW-DF2": [0.0, 0.0, 0.0], "r²SCAN+rVV10": [0.0, 0.0, 0.0], "optB88-vdW": [0.0, 0.0, 0.0], "RPBE": [0.0, 0.0, 0.0], "range": [0.0, 0.0, 0.0], "range_without_RPBE": [0.0, 0.0, 0.0]}}}, "in_rev-vdW-DF2": {"apart": {"BH2F*": "B to 3 W; H to 1 W (×2)", "BHF*": "B to 4 W; H to 1 W", "H*": "H to 3 W"}, "along_the_path": {"before": {"eV_against_the_top_on_the_structures_mesh": -0.06, "parting_B1–H3_Å": 1.37, "bonded": "B to 3 W; H to 1 W (×2)"}, "top": {"eV_against_the_top_on_the_structures_mesh": 0.0, "parting_B1–H3_Å": 1.58, "bonded": "B to 3 W; H to 1 W (×2)"}, "after": {"eV_against_the_top_on_the_structures_mesh": -0.35, "parting_B1–H3_Å": 2.73, "bonded": "B to 3 W; H to 1 W; H to 3 W"}}, "at_the_top": {"bonds_to_the_slab_Å": {"B1–W(s)": [2.32, 2.37, 2.52], "H2–W(s)": [1.84], "H3–W(s)": [1.86]}, "own_bonds_Å": {"B1–H2": 1.38, "B1–F4": 1.35}, "bader_charge_e": -0.81, "bader_charges_e": {"B1": 0.88, "H2": -0.47, "H3": -0.39, "F4": -0.83}, "work_function_eV": {"clean": 5.02, "with_it": 5.19}, "d_band_centre_of_the_bonded_atoms_when_clean_eV": 0.0, "largest_move_of_a_slab_atom_Å": 0.06, "wavenumbers_cm-1": "240i 116 154 250 389 516 549 706 1146 1397 1512 1665", "structure_Å": "B1 0.00 0.00 1.72; H2 0.11 1.37 1.79; H3 -1.56 -0.10 1.55; F4 0.20 -0.39 3.00; W(s) -1.22 -1.14 0.04; W(s) 1.50 -1.14 0.05; W(s) 0.62 1.45 0.03"}}, "notes": ["No barrier was sought between the gas and its adsorbed state."], "run_times": ["a search for a fragment's poses with the learned potential PET-MAD (68 atoms): 91 s on 16 vCPUs (AMD EPYC).", "a search for a step's saddles with the learned potential PET-MAD (68 atoms): 860 s on 16 vCPUs (Intel Xeon).", "rev-vdW-DF2 search for a saddle and its ends in our DFT code, with the learned potential PET-MAD choosing the steps (68 atoms): 1,448 s on 16 vCPUs (Intel Xeon).", "rev-vdW-DF2 relaxation of a slab in our DFT code (64 atoms): 78 s on 16 vCPUs (Intel Xeon).", "rev-vdW-DF2 single point on a slab in our DFT code, with a search for lower electronic states, 3 runs (64 to 68 atoms): 35 to 337 s each on 16 vCPUs (AMD EPYC).", "r²SCAN+rVV10 single point on a slab in our DFT code, with a search for lower electronic states, 2 runs (64 to 68 atoms): 196 to 263 s each on 16 vCPUs (Intel Xeon).", "optB88-vdW single point on a slab in our DFT code, with a search for lower electronic states, 2 runs (64 to 68 atoms): 53 to 75 s each on 16 vCPUs (AMD EPYC).", "RPBE single point on a slab in our DFT code, with a search for lower electronic states, 2 runs (64 to 68 atoms): 36 to 122 s each on 16 vCPUs (AMD EPYC, Intel Xeon).", "searches for saddles and their ends with a learned potential, and not DFT (68 atoms): 27 s on one shared H100.", "rev-vdW-DF2 force constants of an adsorbate by finite differences in our DFT code (68 atoms): 1,832 s on 16 vCPUs (Intel Xeon)."]}